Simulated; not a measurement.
{"formula": "GeSi", "crystal": "ordered SiGe", "space_group": "F-43m", "property": "how much a point defect lowers the lattice thermal conductivity", "of": {"defect": "Mg on Ge's site", "site": "4a (0, 0, 0)", "charge": -2, "unpaired_electrons": 0, "guest's_distance_from_that_site_in_r²SCAN_Å": 0.0, "masses_amu": {"Mg": 24.3, "Ge": 72.6}, "1e20_per_cm3_as_percent_of_the_atoms": 0.21}, "series": ["Defects on Ge's site in ordered SiGe, at a charge of −2, as scatterers of heat", "Mg on Ge's site in ordered SiGe, at each charge, as a scatterer of heat", "Mg on Ge's site in different crystals, at a charge of −2, as a scatterer of heat"], "method": {"programs": "VASP 6.6.1 for the forces, phono3py 4.13 for three-phonon scattering and the Boltzmann equation, FourPhonon 1.3 for four-phonon scattering, and our own scripts for the sum over the three lowest branches, isotope scattering (by Tamura's formula), relaxations, force constants and T-matrix", "steps": ["The defect's spin and starting structure were taken from a separate search of ours in VASP, among several structures. By that search's energies in r²SCAN, set against HSE06's band edges, this is its stable charge for Fermi levels from 0.76 to 1.09 eV above the valence-band top, in a gap of 1.09 eV.", "It was relaxed in r²SCAN in supercells of 64 and 216 sites, and from r²SCAN's structure in HSE06 and in PBEsol in 64, each at that method's own lattice constants, in a uniform background charge. Since one k-point can distort a defect in the small supercell, r²SCAN relaxed it there with 4 symmetric ones, and the force that one alone then leaves was taken out of the other two methods' relaxations. Its distances and stretching constants are given for the large supercell in r²SCAN, and for the small one in the other two.", "In each of those, force constants were calculated for the guest and its first neighbours, and for any far-moved or spin-bearing atoms and their neighbours, by moves of ±0.02 Å, with symmetry used for equivalent atoms. In r²SCAN's small supercell that was done for the nearest 17 atoms, out to about the second neighbours, and every method takes the outer ones' part from there. HSE06 and PBEsol take the change from the small supercell to the large one from r²SCAN. Further out, to about 11 Å, the change in the force constants comes from the defect's strain and the pure crystal's third-order constants.", "Each phonon's rate of scattering is the T-matrix's, which holds to all orders for one defect in an endless crystal (after Mingo and others, 2010). It's averaged over the defect's orientations, multiplied by the concentration, and added to the phonon's other rates. A rate that is given for a frequency is a weighted mean over the phonons within about 12% of it, each scaled to it as the fourth power (or within about 20% and as the square, for the pure crystal's). So near a sharp resonance it can be far from the rate at that very frequency. Mass and bonds interfere, so their separate parts don't add up to the whole. A resonance here is a frequency at which one scattering channel's phase shift rises through an odd multiple of π/2, where that channel scatters as strongly as it can. It may be sharp or very broad, and is counted only if the shift goes on by at least 0.1π before it falls back. The shifts are found with the crystal's spectrum smoothed over about 0.2% of its highest frequency, so a resonance that needs a sharper feature of that spectrum, such as a flat band's edge, isn't counted. In 200 tests on coarser grids of frequencies and wavevectors, 96% gave the same result within 3%. In the others the lowest resonance moved by up to 60%, or was found on only one grid.", "The pure crystal was relaxed in each method, at 0 K and with no thermal expansion. HSE06's was relaxed in r²SCAN with the hybrid's change in the forces and stress added, as found in a supercell of 64 atoms.", "Its harmonic force constants come from moving each atom by ±0.02 Å, in r²SCAN in a supercell of 216 atoms. HSE06's and PBEsol's are those, plus the method's own difference from r²SCAN in 64 atoms. Each supercell has one k-point, away from Γ, and a cutoff of 420 eV. The host's Ge has its d shell in the PAW core. The dipoles' long-range part has VASP's Born charges in PBEsol, and the electronic permittivity in r²SCAN from our DFT code.", "Its third- and fourth-order constants were fitted to the forces in small, randomly shaken supercells, in r²SCAN and in PBEsol. HSE06 has no fit of its own. It takes r²SCAN's, with the third order multiplied by 1.01, the ratio of the two methods' cubic forces in one shaken supercell.", "The conductivity is the lattice's alone, with three-phonon, four-phonon and natural isotope scattering, and is a mean over directions unless one is named. Relaxation times were summed over a mesh of 29,791 wavevectors, except in the three lowest branches, which our own script summed over 6,000 distinct ones that crowd towards Γ. There the three- and four-phonon rates are interpolated, with the three-phonon ones near Γ calculated on meshes two and four times as fine. For longer waves than were calculated, both are taken to fall as the square of the frequency. What the full solution of the Boltzmann equation adds to the relaxation times' result was taken from a mesh of 9,261 wavevectors, and the tunnelling between branches was added."], "known_error": "This method missed our pass mark against measurements at 300 K. For 11 impurities that give few free carriers, r²SCAN's added thermal resistivity is typically off by a factor of 1.6, either way, where the mark was 1.5. The worst three are off by 2.5 to 3, and the conductivity itself typically by 22%. Of 21 pairs of their samples that differ clearly, 15 are in the right order. A twelfth impurity gave no result. It's much worse for dopants that give free carriers. For five in Si, 3C-SiC and GaN, the measured added resistivity is typically four times r²SCAN's, and can be far more, probably because the carriers' own scattering is left out. So these values aren't those of a crystal with that many free carriers. The change in the force constants is cut off beyond the nearest atoms, in every method alike. Against r²SCAN's own forces for a frozen sound wave, on ten dopants, that put the bonds' part of the scattering off by about 10% in the middle of the acoustic band, and by a typical factor of 1.5 (2.7 at worst) at the lowest frequencies tested, either way. Against published calculations of 12 defects, r²SCAN's added resistivity is within 40% for nine. For three shallow dopants it's about two to four times smaller than theirs, which we haven't explained."}, "results": {"r²SCAN": {"mean_conductivity_at_300_K_without_free_carriers_W_per_m_K": {"pure": 128, "1e17 per cm³": 128, "1e18 per cm³": 125, "1e19 per cm³": 104, "1e20 per cm³": 53.9, "1e21 per cm³": 20.3}, "defects_per_cm3_that_lower_it_by": {"a tenth": 4.4e+18, "half": 6.3e+19}, "with_1e20_defects_per_cm3": {"fall_at_300_K_percent": 58, "added_thermal_resistivity_at_300_K_m_K_per_kW": 11, "conductivity_at_300_K_with_part_of_the_scattering_W_per_m_K": {"the change of mass alone": 91.8, "the change of the bonds alone": 51.7}, "other_conductivities_W_per_m_K": {"at 200 K": {"pure": 194, "with_defects": 75.3}, "at 400 K": {"pure": 95.0, "with_defects": 43.7}, "at 600 K": {"pure": 61.1, "with_defects": 32.6}, "with boundaries that limit free paths to 20 nm, at 300 K": {"pure": 10.5, "with_defects": 7.8}, "with boundaries that limit free paths to 100 nm, at 300 K": {"pure": 29.5, "with_defects": 16.2}, "with boundaries that limit free paths to 1000 nm, at 300 K": {"pure": 73.1, "with_defects": 29.9}}, "below_which_half_of_the_heat_is_carried_by_relaxation_times_at_300_K": {"frequency_THz": {"pure": 2.1}, "free_path_nm": {"pure": 780}}, "mean_scattering_rates_of_phonons_at_300_K_per_ns": {"0.5 THz": {"by_the_defects": 0.031, "by_their_mass_alone": 0.0042, "by_their_bonds_alone": 0.027, "in_the_pure_crystal": 0.74}, "1 THz": {"by_the_defects": 0.51, "by_their_mass_alone": 0.068, "by_their_bonds_alone": 0.47, "in_the_pure_crystal": 1.9}, "1.5 THz": {"by_the_defects": 3.0, "by_their_mass_alone": 0.35, "by_their_bonds_alone": 3.2, "in_the_pure_crystal": 2.6}, "2 THz": {"by_the_defects": 15, "by_their_mass_alone": 1.2, "by_their_bonds_alone": 39, "in_the_pure_crystal": 4.0}, "3 THz": {"by_the_defects": 110, "by_their_mass_alone": 11, "by_their_bonds_alone": 120, "in_the_pure_crystal": 22}, "4 THz": {"by_the_defects": 57, "by_their_mass_alone": 45, "by_their_bonds_alone": 76, "in_the_pure_crystal": 33}}}, "lowest_resonance": "none up to 4.8 THz, below which over 90% of the pure crystal's heat is carried", "the_guest's_neighbours": [{"to": "4 Si", "distance_Å": 2.49, "stretching_constant_eV_per_Å2": 6.5}], "Ge's_neighbours_in_the_pure_crystal": [{"to": "4 Si", "distance_Å": 2.4, "stretching_constant_eV_per_Å2": 7.3}], "principal_stiffnesses_against_moving_that_atom_alone_eV_per_Å2": {"Mg": [9.0, 9.0, 9.0], "Ge in the pure crystal": [12.7, 12.7, 12.7]}}, "HSE06": {"mean_conductivity_at_300_K_without_free_carriers_W_per_m_K": {"pure": 133, "1e17 per cm³": 133, "1e18 per cm³": 130, "1e19 per cm³": 108, "1e20 per cm³": 56.6, "1e21 per cm³": 21.7}, "defects_per_cm3_that_lower_it_by": {"a tenth": 4.2e+18, "half": 6.4e+19}, "with_1e20_defects_per_cm3": {"fall_at_300_K_percent": 58, "added_thermal_resistivity_at_300_K_m_K_per_kW": 10, "conductivity_at_300_K_with_part_of_the_scattering_W_per_m_K": {"the change of mass alone": 95.5, "the change of the bonds alone": 54.3}, "other_conductivities_W_per_m_K": {"at 200 K": {"pure": 203, "with_defects": 79.7}, "at 400 K": {"pure": 99.5, "with_defects": 45.7}, "at 600 K": {"pure": 64.4, "with_defects": 34.1}, "with boundaries that limit free paths to 20 nm, at 300 K": {"pure": 10.7, "with_defects": 7.98}, "with boundaries that limit free paths to 100 nm, at 300 K": {"pure": 30.5, "with_defects": 16.6}, "with boundaries that limit free paths to 1000 nm, at 300 K": {"pure": 75.5, "with_defects": 30.6}}, "below_which_half_of_the_heat_is_carried_by_relaxation_times_at_300_K": {"frequency_THz": {"pure": 2.2}, "free_path_nm": {"pure": 810}}, "mean_scattering_rates_of_phonons_at_300_K_per_ns": {"0.5 THz": {"by_the_defects": 0.031, "by_their_mass_alone": 0.0041, "by_their_bonds_alone": 0.027, "in_the_pure_crystal": 0.68}, "1 THz": {"by_the_defects": 0.51, "by_their_mass_alone": 0.066, "by_their_bonds_alone": 0.46, "in_the_pure_crystal": 1.9}, "1.5 THz": {"by_the_defects": 3.0, "by_their_mass_alone": 0.34, "by_their_bonds_alone": 3.2, "in_the_pure_crystal": 2.6}, "2 THz": {"by_the_defects": 15, "by_their_mass_alone": 1.2, "by_their_bonds_alone": 42, "in_the_pure_crystal": 3.8}, "3 THz": {"by_the_defects": 110, "by_their_mass_alone": 11, "by_their_bonds_alone": 120, "in_the_pure_crystal": 22}, "4 THz": {"by_the_defects": 59, "by_their_mass_alone": 45, "by_their_bonds_alone": 78, "in_the_pure_crystal": 30}}}, "lowest_resonance": "none up to 4.9 THz, below which over 90% of the pure crystal's heat is carried", "the_guest's_neighbours": [{"to": "4 Si", "distance_Å": 2.48, "stretching_constant_eV_per_Å2": 6.8}], "Ge's_neighbours_in_the_pure_crystal": [{"to": "4 Si", "distance_Å": 2.4, "stretching_constant_eV_per_Å2": 7.7}], "principal_stiffnesses_against_moving_that_atom_alone_eV_per_Å2": {"Mg": [8.9, 8.9, 8.9], "Ge in the pure crystal": [13.1, 13.1, 13.1]}}, "PBEsol": {"mean_conductivity_at_300_K_without_free_carriers_W_per_m_K": {"pure": 107, "1e17 per cm³": 107, "1e18 per cm³": 104, "1e19 per cm³": 84.1, "1e20 per cm³": 45.0, "1e21 per cm³": 17.9}, "defects_per_cm3_that_lower_it_by": {"a tenth": 3.3e+18, "half": 6e+19}, "with_1e20_defects_per_cm3": {"fall_at_300_K_percent": 58, "added_thermal_resistivity_at_300_K_m_K_per_kW": 13, "conductivity_at_300_K_with_part_of_the_scattering_W_per_m_K": {"the change of mass alone": 79.8, "the change of the bonds alone": 43.6}, "other_conductivities_W_per_m_K": {"at 200 K": {"pure": 168, "with_defects": 63.6}, "at 400 K": {"pure": 77.5, "with_defects": 36.0}, "at 600 K": {"pure": 48.1, "with_defects": 26.2}, "with boundaries that limit free paths to 20 nm, at 300 K": {"pure": 9.7, "with_defects": 7.02}, "with boundaries that limit free paths to 100 nm, at 300 K": {"pure": 26.1, "with_defects": 13.9}, "with boundaries that limit free paths to 1000 nm, at 300 K": {"pure": 61.0, "with_defects": 24.6}}, "below_which_half_of_the_heat_is_carried_by_relaxation_times_at_300_K": {"frequency_THz": {"pure": 1.9}, "free_path_nm": {"pure": 840}}, "mean_scattering_rates_of_phonons_at_300_K_per_ns": {"0.5 THz": {"by_the_defects": 0.051, "by_their_mass_alone": 0.0052, "by_their_bonds_alone": 0.047, "in_the_pure_crystal": 0.9}, "1 THz": {"by_the_defects": 0.89, "by_their_mass_alone": 0.085, "by_their_bonds_alone": 0.88, "in_the_pure_crystal": 2.1}, "1.5 THz": {"by_the_defects": 6.3, "by_their_mass_alone": 0.45, "by_their_bonds_alone": 9.7, "in_the_pure_crystal": 2.7}, "2 THz": {"by_the_defects": 83, "by_their_mass_alone": 1.9, "by_their_bonds_alone": 160, "in_the_pure_crystal": 7.5}, "3 THz": {"by_the_defects": 80, "by_their_mass_alone": 21, "by_their_bonds_alone": 86, "in_the_pure_crystal": 34}, "4 THz": {"by_the_defects": 65, "by_their_mass_alone": 51, "by_their_bonds_alone": 74, "in_the_pure_crystal": 35}}}, "lowest_resonance": {"frequency_THz": 2.5}, "the_guest's_neighbours": [{"to": "4 Si", "distance_Å": 2.48, "stretching_constant_eV_per_Å2": 6.5}], "Ge's_neighbours_in_the_pure_crystal": [{"to": "4 Si", "distance_Å": 2.41, "stretching_constant_eV_per_Å2": 7.2}], "principal_stiffnesses_against_moving_that_atom_alone_eV_per_Å2": {"Mg": [8.4, 8.4, 8.4], "Ge in the pure crystal": [12.0, 12.0, 12.0]}}}, "agreement": "At 300 K, 1e20 of these defects per cm³ lower the mean conductivity by 58% in r²SCAN, 58% in HSE06 and 58% in PBEsol. So the methods roughly agree on the added resistivity, whose largest value is 1.27 times the smallest. Beside that of the Ge that it replaces, the guest's mean stiffness is 29% lower in r²SCAN, 32% lower in HSE06 and 30% lower in PBEsol. In every method the change of the bonds alone scatters more than that of mass. The lowest resonance is at 2.5 THz in PBEsol, but r²SCAN and HSE06 have none in the range that was searched.", "structure": {"host": {"cell_in_Å": {"r²SCAN": {"a": 5.553}, "HSE06": {"a": 5.546}, "PBEsol": {"a": 5.56}}, "sites_in_r²SCAN": [["Ge", "4a", 0.0, 0.0, 0.0], ["Si", "4c", 0.25, 0.25, 0.25]], "starting_structure": "a calculated one from the Materials Project"}, "the_guest's_place_in_r²SCAN_as_fractions_of_the_cell": [0.0, 0.0, 0.0], "nearby_atoms_in_r²SCAN_in_Å_from_the_guest_with_x_along_a_and_y_in_the_plane_of_a_and_b": [["Mg", 0.0, 0.0, 0.0], ["Si", 1.44, 1.44, 1.44], ["Si", -1.44, -1.44, 1.44], ["Si", -1.44, 1.44, -1.44], ["Si", 1.44, -1.44, -1.44], ["Ge", 2.79, 2.79, 0.03], ["Ge", -2.79, -2.79, 0.03], ["Ge", -2.79, 0.03, -2.79], ["Ge", -0.03, 2.79, -2.79], ["Ge", 2.79, 0.03, 2.79], ["Ge", -0.03, -2.79, 2.79], ["Ge", 2.79, -2.79, -0.03], ["Ge", 0.03, -2.79, -2.79], ["Ge", 2.79, -0.03, -2.79], ["Ge", -2.79, 2.79, -0.03], ["Ge", -2.79, -0.03, 2.79], ["Ge", 0.03, 2.79, 2.79]]}, "notes": {"on all the methods": ["These values are for this defect alone, spread at random, with no clusters or precipitates. The higher concentrations may be far more than the crystal can dissolve.", "A charged defect comes with free carriers or with other defects that balance its charge, and their own scattering is left out, as is any heat that carriers conduct. For a shallow dopant, the free carriers can scatter more than the dopant does.", "Spin–orbit coupling is left out.", "In r²SCAN, the added resistivity at 1e20 per cm³ changes by 1.2% without the finest mesh of wavevectors, by relaxation times, and by 17% if the second neighbours' own force constants come from the strain alone. So the change in the bonds reaches far, and some of it probably lies beyond the atoms that were moved.", "The real material's atoms are disordered, which scatters phonons strongly. This ordered model conducts much better, so a defect lowers its conductivity by a larger share.", "The pure crystal's own force constants and scattering rates were calculated once beforehand, in 105 core-hours, which the runs below leave out.", "VASP prints its BRMIX warning once in a charged cell's first, rough run, since that starts from neutral atoms' density. That one is harmless."], "on r²SCAN": ["Left free, it lost some of the symmetry of r²SCAN's structure in the small supercell, but gained only 1 meV by that. The single k-point lacks that symmetry too and is the likely cause, so it was relaxed again with the symmetry held, and that is the structure used."]}, "run_times": ["r²SCAN relaxation in VASP, 3 runs (64 to 216 atoms): 269 to 703 s each on 32 vCPUs (AMD EPYC, Intel Xeon).", "r²SCAN relaxation in VASP (64 atoms): 64 s on 16 vCPUs (AMD EPYC).", "r²SCAN force constants in VASP (64 atoms): 690 s on 16 vCPUs (AMD EPYC).", "the change in the force constants, and the supercell's stability, 4 runs: 1 to 2 s each on 4 vCPUs (AMD EPYC, Intel Xeon).", "r²SCAN force constants in VASP, 2 runs (216 atoms): 1,001 to 1,076 s each on 32 vCPUs (Intel Xeon).", "the T-matrix, and the Boltzmann equation in phono3py, 3 runs: 350 to 455 s each on 16 vCPUs (AMD EPYC).", "the scattering's phase shifts, for any resonances, 3 runs: 71 to 106 s each on 16 vCPUs (AMD EPYC, Intel Xeon).", "HSE06 relaxation in VASP (64 atoms): 254 s on 16 vCPUs (Intel Xeon).", "HSE06 force constants in VASP (64 atoms): 1,155 s on 16 vCPUs (Intel Xeon).", "PBEsol relaxation in VASP (64 atoms): 54 s on 16 vCPUs (AMD EPYC).", "PBEsol force constants in VASP (64 atoms): 278 s on 16 vCPUs (AMD EPYC)."]}